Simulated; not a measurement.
{"formula": "Ba3SrRh2O9", "space_group": "P-3m1", "property": "plasma frequency and Fermi velocity", "method": {"name": "r²SCAN", "program": "The DFT code and BoltzTraP2 26.3.1", "known_error": "In our tests on 28 metals, its plasma frequencies missed the measured ones by 13% in the median and were mostly too high, most of all in the magnets Fe and FeSn, at 1.7 and 2.6 times the measured."}, "notes": ["BoltzTraP2 interpolated the bands from 306 irreducible k-points. The sums over the Fermi surface are at 300 K, without spin–orbit coupling. The plasma frequency is Drude's, unscreened. All electrons are taken to have one mean free path λ, which isn't calculated. Correlations that make electrons heavier are left out.", "These are the figures of the magnetic order that is given, and can change much with that order.", "The remaining notes are on the crystal's structure and ground state.", "Without a U, r²SCAN can turn an insulating oxide or halide with moments into a metal.", "r²SCAN can give a metal moments that are too large, or that the real one lacks, and can choose the wrong order."], "caution": "The crystal's structure or ground state is in some doubt; see the notes after the results.", "structure": {"cell": {"a": 5.856, "c": 7.378}, "sites": [["Ba", "1a", 0, 0, 0], ["Ba", "2d", "1/3", "2/3", 0.3162], ["Sr", "1b", 0, 0, 0.5], ["Rh", "2d", "1/3", "2/3", 0.8457], ["O", "3e", 0.5, 0, 0], ["O", "6i", 0.1813, 0.8187, 0.6968]], "relaxed_in": "r²SCAN", "starting_structure": "a calculated one from the Alexandria database"}, "values": {"plasma_frequency_eV": 1.6, "rms_fermi_velocity_1e5_m_per_s": 2.57, "resistivity_times_mean_free_path_1e-16_ohm_m2": 50.1, "lowest_plasma_frequency_eV": 0.83, "highest_plasma_frequency_eV": 1.87, "resistivity_times_mean_free_path_along_best_axis_1e-16_ohm_m2": 37.0, "resistivity_times_mean_free_path_along_worst_axis_1e-16_ohm_m2": 174, "spin_polarisation_of_current_percent": -100}, "ground_state": {"method": "r²SCAN", "program": "dft", "energy_above_hull_meV_per_atom": 2, "magnetic_order": "ferromagnetic", "kind_of_order_is_decided_in_this_method": false}, "notes_on_the_results": {"notes": ["The plasma frequency is 1.87 eV in the ab plane and 0.83 along c, with a root mean square of 1.60.", "The resistivity times λ is 37.0 × 10⁻¹⁶ Ω m² in the ab plane and 174 along c, with a harmonic mean of 50.1.", "The mean plasma frequency is 0.00 eV for the majority spin and 1.60 eV for the minority spin, which add in squares. In these sums the two spins have 0.00 and 0.22 states per eV and atom. With one relaxation time, the current's spin polarisation is 100%, in favour of the minority spin.", "The remaining notes are on the crystal's structure and ground state.", "The magnetic order is undecided, since the lowest states are too close to rank with confidence.", "The Rh ions lie on a symmetry axis and, by a rough count from the net moment, may have their d level partly filled, and no run started from a Jahn–Teller distortion that alternates from ion to ion. So r²SCAN could have missed a gap that needs such a distortion, or an order of the orbitals or charges.", "The ground state leaves out spin–orbit coupling, which is strong on Rh, and can change or remove the moments, and with them the order and any gap."]}, "run_times": {"this_property": ["r²SCAN single point with band energies, 5 runs (15 atoms, 576 k-points, spin-polarised): from 23 s (bands at 55 k-points) to 36 s (bands at 320 k-points) on 16 vCPUs (AMD EPYC), summing to 2.6 min.", "BoltzTraP2, band interpolation and Boltzmann transport, 3 runs (15 atoms, 8 bands): from 5 s (101 irreducible k-points) to 6 s (55 irreducible k-points) on 4 vCPUs (AMD EPYC), summing to 16 s.", "Together these used 42 vCPU-minutes."]}}